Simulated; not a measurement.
{"formula": "TeO2", "space_group": "P4_12_12", "property": "the electronic and static permittivities, Born charges and optical vibrations at Γ", "method": {"name": "the dielectric response, starting from the crystal as relaxed in r²SCAN", "program": "our DFT code", "run_in": "r²SCAN", "as_run": ["Our DFT code calculated the response to a field and the vibrations at Γ by perturbation theory in r²SCAN, for the relaxed crystal. The k-mesh may be coarse for the vibrations. It wasn't refined further, since a small error in their forces would change the static permittivity by under 4%."], "by_quantity": ["birefringence: r²SCAN, of the electrons alone, at long wavelengths; in size", "refractive index: r²SCAN, of the electrons alone, at long wavelengths"], "in_general": "Perturbation theory gives the electronic permittivity and, except in most magnets, the Born charges. Where it can't take the ground state's functional, another stands in. Harmonic vibrations give the ions' part. Against measurements, r²SCAN's electronic permittivity was typically 5% off (HSE06's 2%), at worst 31% high or 66% low, and the top frequency 3%. Across 120 crystals, r²SCAN's static permittivity was typically 4% off below 20, and 21% above. Our DFT code gives the electrons' response and force constants. A repeat uses VASP. Our own scripts take slopes where runs give only forces or Berry phases, impose symmetry and sum rules, find the modes, and apply Gonze and Lee's formulas."}, "notes": ["Our DFT code calculated the response to a field and the vibrations at Γ by perturbation theory in r²SCAN, for the relaxed crystal. The k-mesh may be coarse for the vibrations. It wasn't refined further, since a small error in their forces would change the static permittivity by under 4%."], "structure": {"cell": {"a": 4.845, "c": 7.704}, "sites": [["Te", "4a", 0.0299, 0.0299, 0], ["O", "8b", 0.1388, 0.262, 0.184]], "relaxed_in": "r²SCAN", "starting_structure": "a measured one from the Crystallography Open Database"}, "values": {"electronic_permittivity": 5.0, "static_permittivity": 21.1, "refractive_index": 2.237, "birefringence": 0.141, "lowest_optical_vibration_at_Γ_in_cm⁻¹": 56, "highest_vibration_at_Γ_without_the_longitudinal_shift_in_cm⁻¹": 780, "highest_vibration_at_Γ_with_the_longitudinal_shift_in_cm⁻¹": 800}, "notes_on_the_results": {"notes": ["Electronic permittivity ε∞, with the ions held: 4.79 in the plane of a and b and 5.43 along c, with a mean of 5.00. Well below the gap and above the vibrations, the mean gives a refractive index of 2.237, and the birefringence is 0.141, with the higher index for a field along c.", "Born charges in e, as means over directions: Te +4.83 (principal values +3.02, +4.77 and +6.71), O −2.42 (principal values −4.43, −1.69 and −1.12).", "Static permittivity, with the ions free and the cell held: 19.6 in the plane of a and b and 24.3 along c, with a mean of 21.1. Of the 16.1 that the ions add to the mean, 4.27 comes from the vibration at 173 cm⁻¹ (kinetic energy 62% Te and 38% O), 3.66 from that at 79 cm⁻¹ (78% Te and 22% O) and 2.29 from that at 295 cm⁻¹ (88% O and 12% Te). The polar vibrations' mean frequency, weighted by what each adds and taken over inverse squares, is 137 cm⁻¹.", "Optical vibrations at Γ, without the longitudinal shift, run from 56 to 780 cm⁻¹, and number 33. The lowest one's kinetic energy is 53% Te and 47% O, and the highest one's 95% O. With the field that a long polar wave brings, the highest frequency in any direction is 800 cm⁻¹."]}, "run_times": {"this_calculation": ["Our DFT code, r²SCAN DFPT Γ-point phonons, permittivity and Born charges with their ground state (12 atoms, 75 k-points, 75-point k-mesh for the density and further k-points of its own for the field's response): 18 s on 16 vCPUs (AMD EPYC)."]}}